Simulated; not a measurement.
{"formula": "Cu2CoSnS4", "space_group": "I-42m", "property": "the gap and the moments in a hybrid functional", "method": {"name": "a hybrid functional, starting from the crystal as relaxed in r²SCAN", "program": "dft", "settings": {"hybrid": "PBE0"}, "run_in": "PBE0", "as_run": ["The DFT code calculated the crystal as relaxed in r²SCAN, with no atom moved and in its magnetic order, in PBE0, which has 25% exact exchange at every range, with the rest of exchange and correlation from PBE."], "in_general": "Bands and any moments are made self-consistent in the hybrid from the ground state's magnetic order, with atoms held and without spin–orbit coupling. The less a crystal screens, the more exact exchange it needs. In our tests against 125 nonmagnetic solids' measured gaps, HSE06 was mostly nearer where PBE0 gave under 5 eV, which averaged 0.5 too wide. PBE0 was nearer above. Beyond 6.5 eV both fell short. The DFT code gives the levels and the moments, and our own scripts find the band edges among them."}, "notes": ["The DFT code calculated the crystal as relaxed in r²SCAN, with no atom moved and in its magnetic order, in PBE0, which has 25% exact exchange at every range, with the rest of exchange and correlation from PBE."], "values": {"band_gap_by_PBE0_in_eV": 2.2}, "structure": {"cell": {"a": 5.382, "c": 10.712}, "sites": [["Cu", "4d", 0, 0.5, 0.25], ["Co", "2a", 0, 0, 0], ["Sn", "2b", 0, 0, 0.5], ["S", "8i", 0.2369, 0.2369, 0.1315]], "relaxed_in": "r²SCAN", "starting_structure": "a measured one from the Crystallography Open Database"}, "notes_on_the_results": {"notes": ["Band gap (PBE0): 2.20 eV, indirect. The least direct gap is 2.24 eV. That is in the zone of the magnetic cell, which is twice as large as the crystal's primitive cell and folds its bands. r²SCAN's own gap is 0.69 eV, and its least direct gap is 0.78 eV.", "Moments in PBE0: Co 2.46 (2.25 before) μB, with a net moment of 0.00 μB per formula unit."]}, "run_times": {"this_calculation": ["PBE0 single point (16 atoms, 24 k-points, spin-polarised): 38 s on 16 vCPUs (AMD EPYC).", "PBE0 single point with band energies (16 atoms, 24 k-points, bands at 8 k-points, spin-polarised): 95 s on 16 vCPUs (AMD EPYC).", "Together these used 35 vCPU-minutes."]}}